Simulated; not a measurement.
{"formula": "Be(NH3)2F2", "space_group": "P2_1/c", "property": "band gap under pressure", "method": {"name": "r²SCAN+rVV10, from cells of slightly less and more volume with the shape and atoms relaxed, at 0 K", "program": "dft", "known_error": "In our tests of r²SCAN on nine mostly stiff crystals without moments, the gap's dE/d ln V was on average 1.0 eV from the measured one and its dE/dP 7 meV per GPa, though a soft crystal's error per GPa can be many times that."}, "notes": ["Its molecules, chains or layers are only weakly bound to one another, so the modulus, and any slope per GPa, is rough.", "The remaining notes are on the crystal's structure and ground state.", "In a crystal of molecules, the gap in r²SCAN+rVV10 was typically 35 to 45% narrower than by G₀W₀ in our tests."], "structure": {"cell": {"a": 4.783, "b": 6.612, "c": 10.287, "beta": 91.56}, "sites": [["Be", "4e", 0.145, 0.1357, 0.1822], ["N", "4e", 0.2756, 0.148, 0.6075], ["N", "4e", 0.3008, 0.5805, 0.6214], ["H", "4e", 0.1553, 0.0296, 0.6363], ["H", "4e", 0.2417, 0.7012, 0.6757], ["H", "4e", 0.2504, 0.6128, 0.5263], ["H", "4e", 0.2574, 0.1525, 0.5081], ["H", "4e", 0.4784, 0.1132, 0.6304], ["H", "4e", 0.5134, 0.5718, 0.6304], ["F", "4e", 0.1715, 0.6335, 0.3469], ["F", "4e", 0.2006, 0.1389, 0.3296]], "relaxed_in": "r²SCAN+rVV10", "starting_structure": "a calculated one from the Materials Project"}, "values": {"gap_slope_with_pressure_meV_per_GPa": 137, "gap_slope_with_log_volume_eV": -3.33, "least_direct_gap_slope_with_log_volume_eV": -3.33, "hydrostatic_bulk_modulus_GPa": 24.3}, "ground_state": {"method": "r²SCAN+rVV10", "program": "dft", "energy_above_hull_meV_per_atom": 0, "band_gap_eV": 6.78, "magnetic_order": "none"}, "notes_on_the_results": {"notes": ["With 2% less and more volume (steps of 0.02 in ln V), and the shape and atoms relaxed, the pressure changes by +0.53 and −0.45 GPa, which is a bulk modulus of 24.3 GPa. Each 1% of volume changes a by 0.28%, b by 0.57% and c by 0.15%, and the angles too.", "The r²SCAN+rVV10 gap changes by +68 meV when squeezed and by −66 meV when stretched, so dE/d ln V is −3.33 eV and dE/dP is 136.9 meV per GPa.", "The gap stays direct, so the least direct gap has nearly the same slope."]}, "run_times": {"this_property": ["r²SCAN+rVV10 relaxation in a fixed cell, 9 runs (44 atoms, 120 k-points): from 11 s (1 step) to 28 s (6 steps) on 16 vCPUs, summing to 2.8 min.", "r²SCAN+rVV10 single point with band energies, 3 runs (44 atoms, 30 k-points, bands at 46 k-points): 8 to 11 s each on 16 vCPUs, summing to 28 s.", "Together these used 52 vCPU-minutes."]}}